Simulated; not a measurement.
{"formula": "Ag2HgGeS4", "space_group": "Pc", "property": "spontaneous polarisation and its reversal", "method": {"name": "r²SCAN, by the Berry phase along a path from a relaxed non-polar structure, at 0 K", "program": "The DFT code, with our own scripts for that structure, the path, the branch and the barrier", "known_error": "The error of these figures isn't known, since our tests against measurement counted no such run."}, "notes": ["Of six far references that were found, DFT was given only the two that a learned potential, PET-OMat, chose after relaxing each itself. No value here is the potential's.", "References were sought only in the crystal's primitive cell. An antipolar order that needs a larger cell wasn't tried, and could lie far lower, even below the crystal.", "The search can miss a real ferroelectric, as in our tests it did NaNO₂, which reverses by turning its groups.", "Spin–orbit coupling, which the path leaves out, may narrow the gap along it, and if it closes the gap the polarisation doesn't hold.", "The remaining notes are on the crystal's structure and ground state.", "r²SCAN puts Cu's and Ag's filled d levels too high, so such a compound's gap is typically 0.6 to 1.1 eV too narrow, and can close."], "caution": "Some of these results are doubtful; see the notes after them.", "values": {"spontaneous_polarisation_μC_per_cm2": null, "switching_barrier_upper_bound_meV_per_atom": null, "polar_well_depth_upper_bound_meV_per_atom": null, "ideal_switching_field_upper_bound_MV_per_cm": null}, "structure": {"cell": {"a": 6.661, "b": 6.928, "c": 10.405, "beta": 129.46}, "sites": [["Ag", "2a", 0, 0.1512, 0], ["Ag", "2a", 0.2283, 0.317, 0.7537], ["Hg", "2a", 0.7211, 0.3116, 0.2383], ["Ge", "2a", 0.491, 0.1822, 0.4975], ["S", "2a", 0.1596, 0.1835, 0.5001], ["S", "2a", 0.3676, 0.3322, 0.267], ["S", "2a", 0.6081, 0.1179, 0.9922], ["S", "2a", 0.8278, 0.3295, 0.7285]], "relaxed_in": "r²SCAN", "starting_structure": "a calculated one from the Materials Project"}, "ground_state": {"method": "r²SCAN", "program": "dft", "energy_above_hull_meV_per_atom": 0, "magnetic_order": "none"}, "notes_on_the_results": {"notes": ["This run failed a check, so its figures are only in these notes, as calculated, and aren't given as values. The route that was found is so long and so high that it says little of the crystal's own polarisation.", "The polarisation came out as 58.6 μC/cm², along [1 0 −0.36]. The polarisation is the change from the reference, a non-polar structure halfway to the reversed crystal, on the one branch that the Berry phase follows over 11 points of a path from there to the crystal, which are interpolated and not relaxed. It is the charge that this route carries, and one that moves other atoms, or turns whole molecules, can give another size or the opposite sign.", "Relaxed with its symmetry held, the reference has space group Pban, and came out 65.2 meV per atom above the crystal.", "With its own axes and origin (choice 2), it has a = 6.667 Å, b = 8.483 Å and c = 6.651 Å, with Ag at 4k (0.25, 0.25, 0.2814), Hg at 2b (0.75, 0.25, 0), Ge at 2c (0.75, 0.25, 0.5) and S at 8m (0.0622, 0.6057, 0.2869).", "From the reference to the crystal, the crystal's sites move along the polarisation by Ag1 +1.12, Ag2 +0.36, Hg +0.45, Ge +1.09, S1 −0.19, S2 −0.51, S3 +0.34 and S4 +0.36 Å, measured from the mean of the S atoms. The largest shift in any direction is 1.81 Å, of Ge.", "Barrier to reversal: at most 511 meV per atom, at 46% of the way from the crystal to the reference. The points between the two are interpolated and not relaxed, so the hump may be far smaller or absent on a better path, and another route could be easier. Without the hump, the barrier would be the reference's own height.", "Ideal switching field: at most 178 MV/cm, from the path's steepest slope of the energy against the polarisation, with the whole crystal turning over at once. Real crystals switch at far lower fields, by moving the walls between domains, if they don't break down first.", "The path has a gap at every point that was calculated, and the reference's is 1.37 eV.", "Another reference, in space group P2/c, lies 257 meV per atom above the crystal. It gives no polarisation, since it has no gap, or one under 0.15 eV, in r²SCAN (whose gaps are usually too narrow).", "The search found only far references, which take a large shear, or a shift of over 1.2 Å for some atom or 0.56 Å as a root mean square. A real crystal may well not switch by so long a route.", "A path with a barrier of over 300 meV per atom doesn't show that a field could reverse the crystal."]}, "run_times": {"this_property": ["The learned potential PET-OMat, screening of polarisation-switching paths (16 atoms, 6 paths): 56 s on 4 vCPUs (AMD EPYC).", "r²SCAN relaxation, 5 runs (16 atoms): from 9 s (54 k-points, 2 steps) to 32 s (54 k-points, 13 steps) on 16 vCPUs (AMD EPYC), summing to 99 s.", "r²SCAN single point (16 atoms, 256 k-points): 21 s on 16 vCPUs (AMD EPYC).", "r²SCAN single point with band energies (16 atoms, 36 k-points, bands at 84 k-points): 17 s on 16 vCPUs (AMD EPYC).", "r²SCAN single point with band energies (16 atoms, 36 k-points, bands at 14 k-points): 19 s on 4 vCPUs (AMD EPYC).", "r²SCAN single point with Berry-phase polarisation, 11 runs (16 atoms, 100 k-points): 44 to 65 s each on 16 vCPUs (AMD EPYC), summing to 9.5 min.", "Together these used 3.2 vCPU-hours."]}}